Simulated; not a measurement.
{"formula": "LiGdW2O8", "space_group": "P2/c", "property": "relaxed structure and formation energy", "method": {"name": "r²SCAN", "program": "dft", "known_error": "On oxides and halides in our tests, it missed measured formation enthalpies by 0.07 eV per atom and volumes by 1% on average. Its competing phases and elements may have used any of our builds. Put on one zero, their energies agreed within 0.13 meV per atom in nine of ten, but about one magnetic run in fifty ended in another state."}, "notes": ["A learned potential took the relaxation's first steps, and DFT finished it. No distortion of lower symmetry was looked for, except any that an order of spins or orbitals brings, so the crystal may be unstable against one.", "The values with spin–orbit coupling rest on a further run, with no atom moved and the spins started along c. All the others leave it out.", "The hull is built from a list of measured and predicted phases of these elements, in the same method. Most of those were relaxed by a learned potential and then loosely by DFT, which in a few left the potential's cell as it was.", "In our tests the cohesive energies of 22 transition metals missed by 0.4 eV per atom on average, and a compound carries its elements' errors in proportion.", "A label such as O1 counts that element's sites, in the structure's order.", "The formation energy is relative to bcc Li, ferromagnetic hcp Gd, bcc W and O₂ molecules.", "In a wide-gap oxide of Ti, V, Nb, Ta, Mo or W, the gap in r²SCAN is typically 0 to 15% below the measured edge of absorption, by our tests.", "r²SCAN can choose the wrong magnetic order, or give one to a crystal that really has none."], "caution": "Some of these results are doubtful; see the notes after them.", "structure": {"cell": {"a": 4.987, "b": 5.902, "c": 10.934, "beta": 112.89}, "sites": [["Li", "2e", 0, 0.2411, 0.25], ["Gd", "2f", 0.5, 0.6956, 0.25], ["W", "4g", 0.2662, 0.1794, 0.0199], ["O", "4g", 0.1413, 0.1085, 0.5936], ["O", "4g", 0.2233, 0.3654, 0.1386], ["O", "4g", 0.2909, 0.3699, 0.8981], ["O", "4g", 0.3578, 0.0803, 0.3858]], "relaxed_in": "r²SCAN", "before_relaxation": {"source": "a calculated one from the Alexandria database", "space_group": "P2/c", "cell": {"a": 5.088, "b": 6.064, "c": 11.123, "beta": 114.4}, "sites": [["Li", "2e", 0, 0.2469, 0.25], ["Gd", "2f", 0.5, 0.6663, 0.25], ["W", "4g", 0.2641, 0.1681, 0.0128], ["O", "4g", 0.1554, 0.1095, 0.5966], ["O", "4g", 0.2315, 0.3546, 0.1353], ["O", "4g", 0.2797, 0.3643, 0.8911], ["O", "4g", 0.3409, 0.0878, 0.3913]]}}, "values": {"formation_energy_eV_per_atom": -2.722, "energy_above_hull_meV_per_atom": 0, "cohesive_energy_eV_per_atom": 6.41, "band_gap_eV": 4.05, "gap_is_direct": false, "least_direct_gap_eV": 4.13, "density_g_per_cm3": 7.39, "volume_Å3_per_atom": 12.36, "magnetic_order": "antiferromagnetic", "kind_of_order_is_decided_in_this_method": false, "net_moment_μB_per_formula_unit": 0.0, "formation_energy_with_spin_orbit_eV_per_atom": -2.712, "band_gap_with_spin_orbit_eV": 4.03, "dimensions_of_bonding": 3, "is_polar": false, "nearest_neighbours_Å": {"W–O": 1.77, "Li–O": 2.06, "Gd–O": 2.25}, "neighbours": {"Li": "4 O (2 at 2.06 and 2 at 2.08 Å) [LiO₄, with angles of 94, 105, 125 and 139°]", "Gd": "8 O (6 at 2.25 to 2.42 and 2 at 2.95 Å)", "W": "6 O at 1.77 to 2.29 Å [WO₆ octahedron, uneven bonds, angles 71 to 105°]", "O1": "2 W at 1.97 and 2.08 Å and 1 Gd at 2.25 Å", "O2": "1 W at 1.77 Å, 1 Li at 2.08 Å and 1 Gd at 2.42 Å", "O3": "1 W at 1.78 Å and 1 Gd at 2.27 Å", "O4": "2 W at 1.85 and 2.29 Å, 1 Li at 2.06 Å and 1 Gd at 2.95 Å"}, "shortest_distances_of_other_pairs_Å": {"Li–W": 3.29, "W–W": 3.29, "Gd–W": 3.65, "Li–Gd": 3.66}, "lowest_mixture_of_other_formulas": [{"formula": "Gd2W3O12", "space_group": "C2/c", "share_of_atoms": 0.708, "formation_energy_eV_per_atom": -2.836, "structure_is_from": "the Materials Project"}, {"formula": "Li2WO4", "space_group": "R-3", "share_of_atoms": 0.292, "formation_energy_eV_per_atom": -2.422, "structure_is_from": "the Materials Project"}], "energy_above_that_mixture_meV_per_atom": -6}, "notes_on_the_results": {"notes": ["The lowest orders that were compared lie within 1 meV per magnetic atom of each other, so in this method the crystal would order only below about 10 K, if at all, unless other pairs of spins couple more strongly.", "Through its 4 O, Li shares corners with 4 Gd and 6 W. Through its 8 O, Gd shares edges with 4 W, and corners with 4 Li and 4 W. Through its 6 O, W shares edges with 2 Gd and 2 W, and corners with 3 Li and 2 Gd.", "Another structure of this formula, one built by analogy with a form of LiSmW₂O₈, in space group P-1, is level with the crystal, and its volume is about 2% larger.", "The relaxed crystal is itself among the listed phases, one built by analogy with a form of LiTbW₂O₈.", "The magnetic order is undecided, since the lowest states are too close to rank with confidence.", "The gap depends on the order: in r²SCAN and on the same k-points, another state, with a net moment of 7.0 μB per formula unit, has a gap that is 0.05 eV narrower.", "The band gap is indirect, from the zone-boundary point k = (0.5, 0, 0) to the zone-boundary point k = (0, 0.5, 0). The least direct gap lies at the zone-boundary point k = (0, 0.5, 0). Here k is in the reciprocal axes of the conventional cell."]}, "run_times": {"relaxation_and_ground_state": ["The learned potential PET-OMat, first guess at the structure, which DFT may not use (24 atoms): 9 s on 4 vCPUs (Intel Xeon).", "r²SCAN single point, 13 runs (spin-polarised): from 7 s (48 atoms, 12 k-points, light settings) to 45 s (24 atoms, 140 k-points) on 16 vCPUs, summing to 3.6 min.", "r²SCAN single point, 6 runs (24 atoms, 24 k-points, spin-polarised, light settings): 26 to 31 s each on 4 vCPUs (Intel Xeon), summing to 2.8 min.", "r²SCAN relaxation (24 atoms, 36 k-points, spin-polarised, 8 steps): 47 s on 16 vCPUs (Intel Xeon).", "r²SCAN single point with band energies, 4 runs (24 atoms, spin-polarised): from 13 s (24 k-points, bands at 14 k-points) to 52 s (140 k-points, bands at 95 k-points) on 16 vCPUs (Intel Xeon), summing to 2.6 min.", "r²SCAN+SOC single point with band energies (24 atoms, 24 k-points, bands at 14 k-points): 44 s on 16 vCPUs (Intel Xeon).", "Together these used 2.3 vCPU-hours."]}}